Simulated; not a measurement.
{"formula": "CaMn(HAsO4)2·2H2O", "space_group": "P-1", "property": "electronic permittivity and Born charges", "method": {"name": "HSE06 perturbation theory, with the ions held, on the structure from r²SCAN+U+rVV10 (U = 1.7 eV on Mn), in its magnetic order", "program": "dft", "known_error": "In our tests of HSE06 on 15 magnetic insulators, beside four in which it gave no value or didn't finish, the electronic permittivity was typically 6% from the measured one, and no crystal's mean error was much over 10%, except in two compounds of Eu, whose values were 20 and 51% too high, but no tested crystal was molecular or hydrogen-bonded or was made of layers or chains."}, "notes": ["The indices and the reflectance, at normal incidence, hold well below the gap and above the vibrations, and the polarisability is by Clausius and Mossotti's relation. A single permittivity is a mean over directions, and the single index and the reflectance follow from the mean electronic permittivity. The principal indices are listed lowest first, and the birefringence is their spread.", "Tensors have x along a and y in the plane of a and b, and a Born tensor is that of the atom at its site's listed position, with a row for each direction of the field. An element's sites are numbered in the structure's order.", "The structure's stability wasn't tested in HSE06.", "The remaining notes are on the crystal's structure and ground state.", "In our tests on oxides of divalent Mn or Ni, the gap in r²SCAN with a U was mostly too narrow, by up to 1.8 eV.", "r²SCAN+U+rVV10 can choose the wrong magnetic order, or give one to a crystal that really has none."], "values": {"electronic_permittivity": 2.64, "refractive_index": 1.63, "principal_refractive_indices": [1.613, 1.621, 1.643], "birefringence": 0.03, "reflectance_below_the_gap": 0.057, "electronic_polarisability_Å3_per_formula_unit": 18.1, "electronic_permittivity_tensor": [[2.66, -0.04, 0.02], [-0.04, 2.64, 0], [0.02, 0, 2.63]], "born_charges_e": [{"site": "Ca", "mean": 2.41, "tensor": [[2.55, -0.06, 0], [0.06, 2.05, 0.04], [0.08, -0.06, 2.63]]}, {"site": "Mn", "mean": 2.36, "tensor": [[2.57, 0.11, 0], [0.07, 2.19, -0.06], [0.02, 0.18, 2.32]]}, {"site": "H1", "mean": 0.57, "tensor": [[0.38, 0.05, -0.01], [0.05, 0.36, 0.02], [-0.04, 0.06, 0.98]]}, {"site": "H2", "mean": 0.86, "tensor": [[0.29, -0.15, -0.05], [-0.03, 2.12, 0.35], [-0.01, -0.2, 0.16]]}, {"site": "H3", "mean": 0.56, "tensor": [[0.49, -0.08, 0.18], [-0.13, 0.54, -0.14], [0.2, -0.11, 0.64]]}, {"site": "H4", "mean": 0.78, "tensor": [[0.42, -0.36, -0.15], [-0.53, 1.38, 0.46], [-0.22, 0.46, 0.53]]}, {"site": "H5", "mean": 0.57, "tensor": [[0.32, -0.13, 0.13], [-0.03, 0.52, -0.14], [0.02, -0.33, 0.86]]}, {"site": "H6", "mean": 0.56, "tensor": [[0.96, -0.06, -0.02], [-0.11, 0.36, -0.05], [0.03, -0.03, 0.36]]}, {"site": "As1", "mean": 3.35, "tensor": [[3.55, -0.14, -0.05], [0, 3.5, -0.15], [0.05, -0.1, 3.01]]}, {"site": "As2", "mean": 3.29, "tensor": [[3.35, 0, 0.12], [-0.11, 3.02, -0.09], [0.02, -0.05, 3.49]]}, {"site": "O1", "mean": -1.69, "tensor": [[-2.29, 0.44, 0.18], [0.4, -1.5, -0.29], [0.14, -0.29, -1.27]]}, {"site": "O2", "mean": -1.06, "tensor": [[-0.87, -0.04, -0.1], [-0.07, -1.09, -0.02], [-0.15, -0.06, -1.23]]}, {"site": "O3", "mean": -1.63, "tensor": [[-1.19, 0.14, -0.09], [0.16, -1.77, -0.36], [-0.07, -0.27, -1.95]]}, {"site": "O4", "mean": -1.67, "tensor": [[-2.08, -0.22, 0.26], [-0.23, -1.13, 0.29], [0.28, 0.32, -1.8]]}, {"site": "O5", "mean": -1.62, "tensor": [[-1.16, 0.31, -0.13], [0.17, -2.41, 0.3], [-0.08, 0.52, -1.3]]}, {"site": "O6", "mean": -1.66, "tensor": [[-1.1, 0.12, -0.17], [0.18, -2.04, 0.12], [-0.2, 0.28, -1.83]]}, {"site": "O7", "mean": -1.69, "tensor": [[-2.17, -0.48, 0.06], [-0.5, -1.7, 0.1], [0.01, 0.03, -1.2]]}, {"site": "O8", "mean": -1.29, "tensor": [[-1.12, 0.23, 0.07], [0.35, -1.65, 0.02], [0.05, -0.05, -1.11]]}, {"site": "O9", "mean": -1.28, "tensor": [[-1.0, -0.06, -0.28], [-0.1, -1.22, -0.24], [-0.23, -0.21, -1.64]]}, {"site": "O10", "mean": -1.7, "tensor": [[-1.9, 0.38, 0.04], [0.39, -1.53, -0.16], [0.11, -0.1, -1.67]]}]}, "measured": ["Measured: refractive index 1.642 (fluckite, at 589 nm, greatest principal value).", "Measured: refractive index 1.624 (at 589 nm, middle principal value)."], "structure": {"cell": {"a": 6.938, "b": 7.566, "c": 8.389, "alpha": 83.77, "beta": 82.16, "gamma": 81.4}, "sites": [["Ca", "2i", 0.1297, 0.393, 0.1711], ["Mn", "2i", 0.3348, 0.6545, 0.4228], ["H", "2i", 0.1483, 0.1048, 0.9444], ["H", "2i", 0.2432, -0.0336, 0.6857], ["H", "2i", 0.2213, 0.0175, 0.104], ["H", "2i", 0.2924, 1.0176, 0.341], ["H", "2i", 0.4245, 0.716, 0.0524], ["H", "2i", 0.5013, 0.9267, 0.2643], ["As", "2i", 0.1662, 0.2696, 0.5799], ["As", "2i", 0.3654, 0.6324, 0.8185], ["O", "2i", 0.0546, 0.6291, 0.3456], ["O", "2i", 0.1365, 0.1196, 0.0593], ["O", "2i", 0.1602, 0.1925, 0.402], ["O", "2i", 0.1799, 0.5276, 0.9102], ["O", "2i", 0.2333, 0.092, 0.7214], ["O", "2i", 0.3072, 0.765, 0.6534], ["O", "2i", 0.341, 0.403, 0.5729], ["O", "2i", 0.3627, 0.9101, 0.2867], ["O", "2i", 0.4166, 0.7836, 0.9462], ["O", "2i", 0.4222, 0.5092, 0.205]], "relaxed_in": "r²SCAN+U+rVV10 (U = 1.7 eV on Mn)", "starting_structure": "a measured one from the Crystallography Open Database"}, "ground_state": {"method": "r²SCAN+U+rVV10", "program": "dft", "energy_above_hull_meV_per_atom": 10, "magnetic_order": "antiferromagnetic"}, "notes_on_the_results": {"notes": ["Light that passes straight through the layers has indices of 1.620 and 1.632, which differ by 0.012."]}, "run_times": {"this_property": ["HSE06 single point (80 atoms, 6 k-points, spin-polarised): 2.6 min on 16 vCPUs (Intel Xeon).", "HSE06 DFPT permittivity and Born charges with their ground state (80 atoms, 6 k-points, further k-points of its own for the field's response, spin-polarised): 56 min on 32 vCPUs (Intel Xeon).", "Together these used 31 vCPU-hours."]}}